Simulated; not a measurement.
{"formula": "BaMo2O5(SeO3)2", "space_group": "Cmc2_1", "property": "Bader charges", "method": {"name": "r²SCAN, with Bader's analysis of the density", "program": "our DFT code", "known_error": "In our tests on over 100 crystals, our DFT code's and VASP's mean charges of an element differed by 0.01 e in the median, and by about 0.3 e at most, in perchlorates, where our DFT code's match a calculation with all the electrons."}, "notes": ["Sites are numbered by element in the order of the structure's list, and are given only where an element's atoms differ by 0.05 e or more.", "A Bader charge is not an oxidation state: in a salt it's usually smaller, and in an alloy it also counts how the atoms share the space.", "Our own script averages the atoms' charges, and gives any maximum of the density on a bond between two like atoms of a non-metal or metalloid to those atoms.", "The remaining notes are on the crystal's structure and ground state.", "The gap in r²SCAN is typically 20 to 30% too narrow, by our tests."], "values": {"mean_charges_e": {"Ba": 1.73, "Mo": 2.82, "Se": 2.12, "O": -1.06}, "charges_of_unlike_sites_e": {"O1": -1.13, "O2": -0.9, "O3": -0.89, "O4": -1.16, "O5": -1.17, "O6": -1.12}, "mean_basin_volumes_Å3": {"Ba": 25.3, "Mo": 9.0, "Se": 16.3, "O": 15.6}}, "structure": {"cell": {"a": 15.847, "b": 7.99, "c": 7.847}, "sites": [["Ba", "4a", 0, 0.2281, 0], ["Mo", "8b", 0.1082, 0.2661, 0.4886], ["Se", "8b", 0.2087, 0.0849, 0.1384], ["O", "4a", 0, 0.184, 0.4106], ["O", "8b", 0.0897, 0.2422, 0.7026], ["O", "8b", 0.0915, 0.4757, 0.4582], ["O", "8b", 0.1409, 0.2263, 0.2258], ["O", "8b", 0.1424, 0.0066, 0.9886], ["O", "8b", 0.2354, 0.2784, 0.5095]], "relaxed_in": "r²SCAN", "starting_structure": "a calculated one from the Materials Project"}, "ground_state": {"method": "r²SCAN", "program": "our DFT code", "energy_above_hull_meV_per_atom": 0, "magnetic_order": "none"}, "run_times": {"this_property": ["Our DFT code, r²SCAN single point with Bader charges (32 atoms, 90 k-points): 32 s on 16 vCPUs (AMD EPYC)."]}}